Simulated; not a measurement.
{"formula": "Tl2Hg3Se4", "space_group": "C2/c", "property": "the gap in a hybrid that is tuned to an exact condition in this crystal", "method": {"name": "an optimally tuned hybrid, starting from the crystal as relaxed in r²SCAN+rVV10", "program": "Our DFT code; Quantum ESPRESSO 7.5 and the patched development version 8.0dev_s227 for the tuning; Wannier90 4.0.3", "run_in": "an optimally tuned hybrid with spin–orbit coupling", "in_general": "It is a PBE-based variant of Wing et al.'s hybrid (arXiv:2012.03278). Exact exchange has a share 1/ε∞ at long range. At short range it is tuned until removing an electron from a valence Wannier function costs its level's depth. Elements beyond Ni bring spin–orbit coupling. On 16 simple solids' measured cells, ours missed measured gaps by 0.13 eV on average, 0.4 at worst, allowing for omitted zero-point motion. Quantum ESPRESSO gives the energies, Wannier90 the function, pydefect the images' term and our DFT code the bands. Our own scripts find the share and the function's level and spread, and take spin–orbit coupling and off-mesh edges from a simpler hybrid.", "caveats": ["With r²SCAN's permittivity in place of a hybrid's, this version's gaps lay 0.1 eV under the published method's on average in 16 solids, and 0.3 eV under at most."]}, "notes": ["The crystal as relaxed in r²SCAN+rVV10 was calculated, with no atom moved, in a hybrid based on PBE whose share of exact exchange changes smoothly with the distance between electrons, from one value to another, and is half-way at 1.3 Å. That distance, set by a range parameter of 0.2 per bohr, is held fixed. Quantum ESPRESSO and Wannier90 tuned the share, and our DFT code gave the bands.", "None of the solids behind this hybrid's stated error has an element beyond Ba, so its error here may be larger."], "structure": {"cell": {"a": 12.01, "b": 6.972, "c": 13.282, "beta": 116.2}, "sites": [["Tl", "8f", 0.1661, 0.0861, 0.0472], ["Hg", "4e", 0, 0.1349, 0.25], ["Hg", "8f", 0.0572, 0.3802, 0.6528], ["Se", "8f", 0.0987, 0.3597, 0.4325], ["Se", "8f", 0.1839, 0.1026, 0.7624]], "relaxed_in": "r²SCAN+rVV10", "starting_structure": "a measured one from the Crystallography Open Database"}, "values": {"band_gap_by_the_optimally_tuned_hybrid_in_eV": 1.82, "excess_of_the_least_direct_gap_over_the_band_gap_by_the_optimally_tuned_hybrid_in_eV": 0.11, "tuned_share_of_exact_exchange_at_short_range_in_%": 24.9, "spread_of_the_Wannier_function_that_it's_tuned_on_in_Å²": 3.49}, "notes_on_the_results": {"notes": ["At long range the share is 10.0%, the inverse of the electronic permittivity, which by perturbation theory in r²SCAN is 9.98, the mean of the principal values 9.22, 9.81 and 10.90.", "The share at short range was tuned on a Wannier function of the topmost isolated valence bands (29 per formula unit). Of the functions nearest to Se, which make up 81% of the levels near the valence top, it had the highest mean level in a first trial. Its centre is at Se, and its spread is 3.49 Å².", "In exact theory, taking an electron out of the highest filled level costs just that level's depth. A solid's bands are too spread out to show whether a hybrid obeys this, so it is asked of the function. In a cell of 54 atoms, with 0.18 eV added for the hole's periodic images, taking the electron out cost 0.01 eV more than the depth at a share of 24%, and 0.05 eV less than the depth at a share of 28%. A straight line through those gives the tuned share, 24.9%. An error of a tenth in the images' term would move that by 1.1 points.", "Band gap in the tuned hybrid, with spin–orbit coupling: 1.82 eV, indirect, from a point near k = (0.87, 0.32, −0.32) to Γ. The least direct gap is 1.94 eV, at Γ. Without the coupling the band gap is 1.85 eV. The change that the coupling makes was found on a coarser k-mesh. Here k is in the reciprocal axes of the conventional cell."]}, "run_times": {"this_calculation": ["Our DFT code, r²SCAN DFPT permittivity and Born charges with their ground state (18 atoms, 50 k-points, 50-point k-mesh for the density and further k-points of its own for the field's response): 3.9 min on 16 vCPUs (AMD EPYC).", "pydefect, image-charge correction: 2 s on 4 vCPUs (Intel Xeon).", "Our DFT code, PBE-based global hybrid single point with band energies (18 atoms, 32 k-points, bands at 5 k-points): 3.2 min on 32 vCPUs (AMD EPYC).", "Our DFT code, PBE-based global hybrid single point with band energies (18 atoms, 15 k-points, bands at 10 k-points): 4.1 min on 16 vCPUs (AMD EPYC).", "Our DFT code, range-separated hybrid single point (18 atoms, 32 k-points): 1.8 min on 32 vCPUs (AMD EPYC).", "Our DFT code, range-separated hybrid single point (18 atoms, 15 k-points): 3.5 min on 16 vCPUs (Intel Xeon).", "Our DFT code, r²SCAN+SOC single point with band energies (18 atoms, 15 k-points, with a search for the band edges over many further k-points): 64 s on 16 vCPUs (Intel Xeon).", "Our DFT code, PBE-based global hybrid+SOC single point with band energies (18 atoms, 15 k-points, bands at 2 k-points): 19 min on 8 vCPUs (AMD EPYC)."]}}